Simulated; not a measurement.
{"formula": "Rb2PbZnO4", "space_group": "I-4", "property": "spin–orbit splittings at the band edges", "method": {"name": "r²SCAN with spin–orbit coupling", "program": "dft", "known_error": "In our tests on 11 semiconductors with no atom heavier than tellurium, r²SCAN's split-off energies were typically 5% under the measured ones (in Carrier and Wei, arXiv:cond-mat/0403409), while its gaps are usually too narrow, and its spin splittings have had only one test against measurement (Sakano et al., arXiv:1205.3005)."}, "notes": ["The bands, and so the gap, were made self-consistent with spin–orbit coupling, with no atom moved.", "The remaining notes are on the crystal's structure and ground state.", "The gap of an oxide of Zn, Cd, In or tetravalent Sn in r²SCAN is often half the real one."], "caution": "Some of these results are doubtful; see the notes after them.", "structure": {"cell": {"a": 6.149, "c": 7.781}, "sites": [["Rb", "2a", 0, 0, 0], ["Rb", "2c", 0, 0.5, 0.25], ["Pb", "2b", 0, 0, 0.5], ["Zn", "2d", 0, 0.5, 0.75], ["O", "8g", 0.1429, 0.2543, 0.6355]], "relaxed_in": "r²SCAN", "starting_structure": "a calculated one from the Alexandria database"}, "values": {"r²SCAN_gap_without_the_coupling_eV": 1.25, "r²SCAN_gap_with_the_coupling_eV": 1.26, "valence_top_at": "Γ", "conduction_bottom_at": "Γ", "valence_spin_splitting_meV": 0, "valence_spin_splitting_coefficient_α_eV_Å": 0.05, "conduction_spin_splitting_meV": 0, "conduction_spin_splitting_coefficient_α_eV_Å": "under 0.05"}, "ground_state": {"method": "r²SCAN", "program": "dft", "energy_above_hull_meV_per_atom": 30, "magnetic_order": "none"}, "notes_on_the_results": {"notes": ["r²SCAN's gap with the coupling, 1.26 eV, is well under HSE06's with spin–orbit coupling, 2.29, which can make the spin splittings many times too large.", "Without the coupling, neither edge is a threefold level that lies clear of the other bands, so no split-off energy is given.", "Spins at the valence edge: the band's two branches lie within 1 meV of each other. Near Γ they part by 2αk, with a linear coefficient α of 0.05 eV Å across [0 0 1] and next to nothing along it. The spins turn the opposite way to k as k goes round the point, in Dresselhaus's pattern. Their component along any one axis makes up at most 50% of their squared length, with each direction of k weighted by its splitting squared. Rashba's pattern makes up 0% of the spins' squared length, with the same weights.", "Spins at the conduction edge: the band's two branches lie within 1 meV of each other. Near Γ they have no splitting that is linear in k, or one with a coefficient under 0.05 eV Å. The fit gives about 0.012, which is too small to be resolved here."]}, "run_times": {"this_property": ["r²SCAN+SOC single point with band energies (8 atoms, 4×4×4 k-mesh, with a search for the band edges over many further k-points): 14 s on 16 vCPUs (Intel Xeon)."]}}